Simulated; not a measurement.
{"formula": "NbVPd6", "space_group": "P4/mmm", "property": "electric field gradients and quadrupole couplings", "method": {"name": "r²SCAN", "program": "our DFT code", "known_error": "In our tests on 74 crystals, none a known magnet or with a U, 83 quadrupole couplings lay typically 10% from the measured ones, but small ones can be far off, and in four salts with nearly degenerate d orbitals Fe's Mössbauer splittings were mostly 1.6 to 3 times too large."}, "notes": ["The gradients are for atoms at rest. Vzz is the tensor's principal value of largest size. A coupling is the size of eQVzz/h, for the isotope's tabulated quadrupole moment Q (Stone, IAEA, INDC(NDS)-0833, 2021). A site's number counts its element's sites in the structure's order.", "The gradients are those of the magnetic state, whose order, uneven filling of the orbitals or slight distortion can give a site a gradient or an asymmetry that the structure's symmetry forbids. Where it makes a site's atoms differ, the largest is given. An NQR line leaves out the hyperfine field of that order, which would split it.", "The remaining notes are on the crystal's structure and ground state.", "r²SCAN can give a metal moments that are too large, or that the real one lacks, and can choose the wrong order."], "caution": "Some of these results are doubtful; see the notes after them.", "values": {"sites": {"Nb": {"Vzz_1e21_V_per_m2": -2.48, "asymmetry": 0.0, "Vzz_axis": "along c", "isotope": "93Nb", "quadrupole_coupling_size_MHz": 19.2, "highest_NQR_line_MHz": 3.2}, "V": {"Vzz_1e21_V_per_m2": 2.23, "asymmetry": 0.0, "isotope": "51V", "quadrupole_coupling_size_MHz": 2.8, "highest_NQR_line_MHz": 0.6}, "Pd1": {"Vzz_1e21_V_per_m2": -7.34, "asymmetry": 0.64, "isotope": "105Pd", "quadrupole_coupling_size_MHz": 117, "highest_NQR_line_MHz": 32.9}, "Pd2": {"Vzz_1e21_V_per_m2": -7.61, "asymmetry": 0.01, "isotope": "105Pd", "quadrupole_coupling_size_MHz": 121, "highest_NQR_line_MHz": 36.4}}}, "structure": {"cell": {"a": 5.572, "c": 3.886}, "sites": [["Nb", "1a", 0, 0, 0], ["V", "1c", 0.5, 0.5, 0], ["Pd", "2f", 0, 0.5, 0], ["Pd", "4k", 0.2475, 0.2475, 0.5]], "relaxed_in": "r²SCAN", "starting_structure": "a calculated one from the Alexandria database"}, "ground_state": {"method": "r²SCAN", "program": "our DFT code", "energy_above_hull_meV_per_atom": 9, "magnetic_order": "antiferromagnetic"}, "notes_on_the_results": {"notes": ["By Löwdin's projections, Nb's d orbitals hold 4.02 electrons, and dxy + dx²−y² − (dxz + dyz)/2 − dz² is −0.05, with z along the axis of Vzz. These counts move charge from anions to cations, so they compare only between sites with like neighbours, and to about 0.03 electron. A positive imbalance makes Vzz more positive, but uneven p orbitals, which aren't counted, often outweigh it.", "The gradient at Pd1 and Pd2 is what is left of large parts that cancel. In our repeats of gradients over 0.3 × 10²¹ V/m² that passed our other checks, our DFT code's and VASP's sizes differed by over a quarter at 3 of 36 sites of Pd and 12 of 55 of Pt.", "At V, Pd1 and Pd2, a coarser mesh of k-points may change the gradient by up to a quarter, or by 0.04 × 10²¹ V/m² where it is small."]}, "run_times": {"this_property": ["Our DFT code, r²SCAN single point with electric field gradients, 2 runs (32 atoms, spin-polarised): 49 s (147 k-points) and 86 s (200 k-points) on 16 vCPUs (AMD EPYC).", "Our DFT code, r²SCAN single point (32 atoms, 256 k-points, spin-polarised): 2.0 min on 16 vCPUs (AMD EPYC).", "Together these used 69 vCPU-minutes."]}}